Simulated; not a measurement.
{"material": "amorphous SiO₂/largely crystalline HfO₂ with an oxide layer of Y, at 3.6×10¹⁴ cations/cm²", "family": "thinner and thicker dipole layers between amorphous silica and largely crystalline hafnia", "design": {"dopant": "Y", "codopant": null, "share": 50, "cations": 4}, "added_cations_1e14_per_cm2": {"Y": 3.63}, "method": "Learned potentials made this structure. NEP89 quenched the two films, and PET-MAD relaxed them, and then, with every mass set to 25 u, melted the middle of the stack at 5000 K, held it at 3200 K for 4.5 ps, cooled it to 1400 K in 9 ps and then to 100 K, and relaxed it. r²SCAN at 500 eV (PAW, Γ point, dipole correction) then relaxed it for up to 12 steps, towards 0.12 eV/Å. Atoms tagged 0 stayed where the potentials put them, and those tagged 2 moved as one body. The undoped stacks' and crystalline oxides' values were calculated beforehand in the DFT code, with the same PAW files. A threshold shift is the vacuum step of a blank, which is the same stack with a layer of HfO₂, less this stack's. The blank's layer has as many cations as this one. What HSE06 adds to the blank is taken from a blank with eight. No cell was tested for whether bonds still join the silica to the hafnia.", "check_against_measurements": "At this dose the method failed its check. With La, Al and Y, mean shifts from the blank were 0.165 V off, where predicting no shift gives 0.166, though the three came out in the measured order. From the stack with no layer, which wasn't the check's zero, they were 0.05 V off. The measured values were interpolated or scaled from other doses, and the other elements and quantities are unchecked at this one. Measured with Y alone, in other stacks: −0.14 V for 0.1 nm of its oxide, and −0.22 V for 0.7 nm (Zheng et al., IEEE Transactions on Electron Devices, 2022).", "limits": "There is no silicon channel, gate metal or fixed charge, and the layer was put at the interface by hand. The potentials have no explicit long-range electrostatics. PET-MAD's energies favour large dipoles more than r²SCAN's do, so it probably exaggerates differences between layers. The slab's free faces can set its gap. The melt's height is fixed by an assumed volume for each oxide, which the added thickness mostly repeats.", "note": "This is one small glass. Its step scatters from glass to glass by 0.6 to 1.2 V, depending on the layer, so only the mean of many is a prediction. A state's shares are as the DFT code divides it among the atoms, and another division would give other shares.", "zero_of_the_shifts": "The blank only adds HfO₂ to HfO₂, which should shift nothing, yet its vacuum step lies 0.21 ± 0.05 V from that of the stack with no layer, for an unknown cause. So the zero of these shifts is unsure by about that much, and those from the blank were mostly more negative than the measured ones. This layer's mean shift is negative from the blank and positive from the stack with no layer, so the calculation doesn't show which way it moves a threshold.", "threshold_shift_of_all_cells_V": {"mean": -0.165, "standard_error": 0.071, "cells": 128, "mean_from_the_stack_with_no_layer": 0.048}, "r2SCAN": {"vacuum_step_hafnia_less_silica_eV": 1.289, "slab_gap_eV": 2.886, "highest_filled_state_shares": {"O": 0.95, "Si": 0.0, "Hf": 0.05, "Y": 0.0}, "lowest_empty_state_shares": {"O": 0.66, "Si": 0.33, "Hf": 0.0, "Y": 0.01}, "threshold_shift_V": -2.511, "largest_force_left_eV_per_angstrom": 0.04, "dopants": {"Y": {"effective_coordination_number": 4.91, "oxygen_bond_angstrom": 2.242, "share_of_its_oxygens_on_Si": 0.33, "share_of_its_oxygens_on_Hf": 0.83}}, "Si_O_Si_bridges": 44, "oxygens_on_one_Si": 7, "O_O_bonds": 0}, "structure_from_the_learned_potentials": {"cell_angstrom": [10.5, 10.5, 28.0], "elements": "O O Si O Si O Si O O O O Si O Si O O Si O O O O O O Si O O O O Si O O O Si Si Si O O Si O O Si O Si O O Si Si O O Si O Si Si O Si Si O O O O O O O O O O O Si O O Si Si Hf O O Hf O Hf Hf O O O O O O Hf O Hf O O O O O Hf Hf O Hf Hf O O Hf Hf O O Hf Hf Hf O O Hf O Hf O O O O O O Hf Hf O O O Hf O Hf O O O O O O O O O O O O Hf O O O Hf Hf Y O O O Y Y O Y O O", "tags": "1110001100010010101011111100111101111010010011000101000010111001101101012222221122122222112122221221112112112121112222121212112111211111211211211111111111", "positions_angstrom": [[7.06, 3.095, 10.578], [3.236, 5.299, 10.241], [0.581, 7.752, 11.286], [10.055, 2.446, 9.043], [4.059, 4.326, 6.093], [10.076, 6.903, 7.884], [1.662, 7.663, 13.886], [7.472, 3.023, 13.191], [9.13, 8.247, 6.006], [6.52, 6.773, 7.848], [8.006, 0.011, 5.938], [5.688, 8.082, 11.725], [5.602, 4.932, 6.027], [1.937, 6.441, 5.785], [1.236, 7.497, 9.822], [5.473, 0.71, 6.675], [4.642, 5.398, 11.08], [7.048, 4.171, 8.08], [4.712, 6.785, 11.871], [9.766, 10.467, 7.791], [9.064, 0.519, 10.315], [5.708, 8.357, 10.102], [2.736, 10.132, 12.584], [3.609, 1.957, 9.335], [4.966, 2.767, 9.07], [9.785, 6.818, 11.622], [3.003, 5.303, 5.247], [2.064, 6.485, 7.41], [10.229, 0.337, 11.439], [5.692, 5.216, 9.859], [2.347, 3.044, 9.542], [5.245, 4.26, 12.126], [3.913, 1.186, 6.519], [8.204, 6.776, 11.31], [6.223, 3.749, 9.367], [5.139, 9.196, 12.756], [1.774, 7.351, 12.288], [9.46, 9.825, 6.301], [7.791, 5.256, 11.771], [7.665, 1.368, 8.132], [1.809, 9.397, 6.042], [8.034, 7.338, 9.779], [6.841, 5.403, 7.024], [6.835, 9.361, 8.051], [10.251, 8.704, 16.546], [0.561, 3.401, 9.851], [6.793, 7.977, 8.907], [0.389, 10.054, 5.517], [3.007, 0.001, 5.81], [3.846, 9.637, 13.677], [3.948, 2.685, 5.801], [2.588, 4.664, 8.892], [1.074, 7.456, 8.245], [0.328, 6.162, 5.48], [9.141, 1.09, 8.807], [9.542, 6.713, 6.358], [4.315, 0.339, 14.709], [3.537, 4.511, 7.574], [0.054, 9.263, 11.4], [9.818, 0.991, 12.855], [0.953, 4.736, 8.934], [3.166, 1.264, 7.965], [1.465, 8.93, 7.605], [0.183, 3.697, 11.34], [1.278, 6.354, 14.749], [2.218, 7.992, 5.28], [1.147, 1.057, 10.992], [6.874, 3.906, 11.998], [8.254, 5.712, 6.245], [3.702, 1.108, 10.672], [6.946, 0.243, 7.181], [2.551, 1.044, 11.843], [9.84, 8.763, 22.316], [2.836, 2.266, 20.747], [8.085, 4.67, 22.742], [8.088, 0.856, 21.227], [9.834, 2.268, 20.744], [4.587, 0.856, 21.23], [6.53, 7.44, 18.604], [6.056, 1.212, 16.961], [2.836, 7.513, 20.731], [1.088, 9.908, 22.748], [3.059, 8.378, 14.354], [8.091, 9.912, 22.748], [9.838, 4.986, 20.928], [6.338, 8.764, 22.32], [6.336, 10.24, 20.938], [1.089, 6.101, 21.21], [0.717, 2.969, 14.917], [1.123, 3.376, 18.109], [4.584, 9.911, 22.753], [1.107, 0.994, 19.063], [9.843, 7.514, 20.728], [2.838, 3.519, 22.329], [6.337, 3.522, 22.324], [8.086, 2.226, 22.7], [2.811, 2.42, 18.715], [9.836, 3.52, 22.326], [9.839, 10.24, 20.932], [7.223, 7.748, 12.183], [9.742, 7.089, 15.296], [7.877, 5.022, 16.409], [4.589, 2.224, 22.704], [8.176, 1.116, 19.049], [2.715, 7.375, 18.578], [1.088, 0.855, 21.226], [9.824, 2.284, 18.529], [0.201, 8.462, 13.981], [1.088, 7.465, 22.686], [9.891, 7.496, 18.561], [1.088, 4.664, 22.744], [2.406, 1.933, 14.97], [3.006, 5.993, 17.049], [5.972, 9.173, 17.624], [6.338, 4.987, 20.922], [8.091, 7.471, 22.682], [6.333, 2.266, 20.743], [2.84, 4.984, 20.93], [4.596, 4.73, 16.878], [8.088, 6.104, 21.208], [6.298, 3.902, 15.742], [4.589, 4.668, 22.744], [8.176, 6.312, 19.082], [2.837, 8.762, 22.318], [8.824, 3.585, 17.436], [7.732, 0.0, 17.462], [1.083, 2.221, 22.701], [4.595, 6.814, 19.111], [9.838, 0.757, 17.111], [3.034, 9.063, 17.386], [6.34, 7.517, 20.73], [1.108, 6.247, 19.109], [1.408, 0.206, 15.331], [4.259, 3.712, 18.445], [2.824, 1.263, 17.011], [3.317, 3.594, 15.7], [4.591, 7.47, 22.682], [1.01, 8.735, 18.809], [4.495, 0.016, 17.383], [2.838, 10.238, 20.935], [10.042, 6.102, 17.023], [4.265, 0.851, 19.11], [4.588, 6.103, 21.209], [1.186, 10.169, 17.421], [6.32, 1.83, 14.932], [7.884, 7.038, 15.746], [7.846, 0.358, 15.367], [8.27, 8.787, 18.443], [9.891, 10.392, 14.81], [1.217, 4.744, 16.375], [9.232, 5.023, 14.757], [9.792, 3.453, 13.324], [6.216, 5.888, 17.333], [2.679, 2.172, 12.959]]}, "structure_after_r2SCAN": {"cell_angstrom": [10.5, 10.5, 28.0], "elements": "O O Si O Si O Si O O O O Si O Si O O Si O O O O O O Si O O O O Si O O O Si Si Si O O Si O O Si O Si O O Si Si O O Si O Si Si O Si Si O O O O O O O O O O O Si O O Si Si Hf O O Hf O Hf Hf O O O O O O Hf O Hf O O O O O Hf Hf O Hf Hf O O Hf Hf O O Hf Hf Hf O O Hf O Hf O O O O O O Hf Hf O O O Hf O Hf O O O O O O O O O O O O Hf O O O Hf Hf Y O O O Y Y O Y O O", "tags": "1110001100010010101011111100111101111010010011000101000010111001101101012222221122122222112122221221112112112121112222121212112111211111211211211111111111", "positions_angstrom": [[7.071, 3.069, 10.55], [3.24, 5.274, 10.247], [0.587, 7.676, 11.284], [10.055, 2.446, 9.043], [4.059, 4.326, 6.093], [10.076, 6.903, 7.884], [1.672, 7.492, 13.85], [7.487, 2.954, 13.155], [9.13, 8.247, 6.006], [6.52, 6.773, 7.848], [8.006, 0.011, 5.938], [5.706, 8.039, 11.715], [5.602, 4.932, 6.027], [1.937, 6.441, 5.785], [1.252, 7.475, 9.809], [5.473, 0.71, 6.675], [4.652, 5.351, 11.082], [7.048, 4.171, 8.08], [4.75, 6.733, 11.867], [9.766, 10.467, 7.791], [9.069, 0.479, 10.292], [5.705, 8.333, 10.09], [2.731, 9.992, 12.5], [3.62, 1.93, 9.347], [4.965, 2.752, 9.054], [9.79, 6.729, 11.56], [3.003, 5.303, 5.247], [2.064, 6.485, 7.41], [10.238, 0.256, 11.412], [5.674, 5.198, 9.832], [2.361, 3.015, 9.555], [5.249, 4.19, 12.09], [3.913, 1.186, 6.519], [8.209, 6.737, 11.276], [6.221, 3.736, 9.365], [5.145, 9.145, 12.73], [1.792, 7.215, 12.24], [9.46, 9.825, 6.301], [7.748, 5.236, 11.723], [7.665, 1.368, 8.132], [1.809, 9.397, 6.042], [8.044, 7.333, 9.75], [6.841, 5.403, 7.024], [6.835, 9.361, 8.051], [10.219, 8.546, 16.462], [0.569, 3.384, 9.862], [6.793, 7.977, 8.907], [0.389, 10.054, 5.517], [3.007, 0.001, 5.81], [3.817, 9.518, 13.63], [3.948, 2.685, 5.801], [2.604, 4.628, 8.911], [1.074, 7.456, 8.245], [0.328, 6.162, 5.48], [9.141, 1.09, 8.807], [9.542, 6.713, 6.358], [4.268, 0.214, 14.656], [3.537, 4.511, 7.574], [0.025, 9.177, 11.363], [9.843, 0.888, 12.83], [0.971, 4.703, 8.922], [3.166, 1.264, 7.965], [1.465, 8.93, 7.605], [0.204, 3.653, 11.35], [1.294, 6.175, 14.69], [2.218, 7.992, 5.28], [1.157, 0.95, 10.932], [6.89, 3.858, 11.992], [8.254, 5.712, 6.245], [3.718, 1.04, 10.648], [6.946, 0.243, 7.181], [2.549, 0.928, 11.806], [9.817, 8.53, 22.256], [2.814, 2.033, 20.687], [8.062, 4.437, 22.682], [8.066, 0.623, 21.167], [9.812, 2.035, 20.684], [4.564, 0.623, 21.17], [6.495, 7.257, 18.568], [6.041, 1.005, 16.904], [2.814, 7.281, 20.671], [1.065, 9.675, 22.688], [3.074, 8.224, 14.284], [8.068, 9.679, 22.688], [9.816, 4.754, 20.868], [6.316, 8.532, 22.26], [6.314, 10.008, 20.878], [1.067, 5.869, 21.15], [0.737, 2.787, 14.931], [1.128, 3.165, 18.073], [4.562, 9.678, 22.693], [1.098, 0.781, 19.0], [9.82, 7.281, 20.668], [2.816, 3.286, 22.269], [6.315, 3.29, 22.264], [8.063, 1.993, 22.64], [2.819, 2.222, 18.675], [9.814, 3.287, 22.266], [9.817, 10.008, 20.872], [7.251, 7.733, 12.143], [9.739, 6.93, 15.228], [7.899, 4.887, 16.429], [4.567, 1.991, 22.644], [8.17, 0.895, 18.97], [2.693, 7.166, 18.528], [1.065, 0.622, 21.166], [9.828, 2.069, 18.482], [0.222, 8.3, 13.902], [1.065, 7.233, 22.626], [9.859, 7.303, 18.533], [1.066, 4.431, 22.684], [2.431, 1.764, 14.958], [2.969, 5.794, 16.988], [5.959, 8.98, 17.577], [6.315, 4.754, 20.862], [8.068, 7.239, 22.622], [6.31, 2.034, 20.684], [2.817, 4.751, 20.87], [4.592, 4.573, 16.844], [8.066, 5.872, 21.148], [6.344, 3.731, 15.749], [4.567, 4.436, 22.684], [8.142, 6.092, 18.984], [2.815, 8.53, 22.258], [8.868, 3.399, 17.391], [7.717, -0.198, 17.397], [1.061, 1.988, 22.641], [4.57, 6.575, 19.036], [9.852, 0.58, 17.035], [3.022, 8.859, 17.342], [6.317, 7.284, 20.67], [1.084, 6.034, 19.026], [1.429, 0.022, 15.265], [4.249, 3.529, 18.39], [2.818, 1.07, 16.964], [3.391, 3.39, 15.651], [4.569, 7.238, 22.622], [0.98, 8.533, 18.746], [4.48, -0.186, 17.332], [2.815, 10.006, 20.875], [9.984, 5.943, 16.966], [4.251, 0.634, 19.05], [4.566, 5.87, 21.149], [1.182, 9.968, 17.377], [6.318, 1.706, 14.925], [7.873, 6.856, 15.553], [7.857, 0.238, 15.304], [8.251, 8.58, 18.376], [9.899, 10.239, 14.787], [1.167, 4.566, 16.399], [9.273, 4.826, 14.751], [9.836, 3.298, 13.361], [6.201, 5.776, 17.223], [2.661, 2.043, 12.924]]}, "run_times": ["melt and quench of 2 cells with the learned potential PET-MAD, 64 runs (154 atoms): 2,004 to 4,438 s each on 4 vCPUs (AMD EPYC, Intel Xeon).", "r²SCAN relaxation, 128 runs (154 atoms): 98 to 738 s each on 16 vCPUs (AMD EPYC, Intel Xeon).", "HSE06 single point, 4 runs (154 atoms): 364 to 607 s each on 16 vCPUs (AMD EPYC)."]}